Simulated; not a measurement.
{"formula": "AcNpO5", "space_group": "Immm", "property": "band gap", "method": {"name": "HSE06, without phonons or spin–orbit coupling, but for the values that name the coupling", "program": "dft", "known_error": "In our three tests on gaps that end in an empty f level, HSE06 without spin–orbit coupling lay 0 to 1.1 eV above the measured optical gap."}, "notes": ["The change that spin–orbit coupling makes to the gap is from HSE06 made self-consistent with it.", "Coordinates of k are in the reciprocal axes of the conventional cell."], "values": {"band_gap_eV": 3.03, "gap_type": "indirect", "valence_top_at": "Γ", "conduction_bottom_at": "zone-boundary point k = (0.5, 0, 0.5)", "least_direct_gap_eV": 3.11, "least_direct_gap_at": "Γ", "band_gap_with_spin_orbit_eV": 2.44, "least_direct_gap_with_spin_orbit_eV": 2.68}, "structure": {"cell": {"a": 4.241, "b": 6.831, "c": 8.757}, "sites": [["Ac", "2a", 0, 0, 0], ["Np", "2c", 0.5, 0.5, 0], ["O", "2d", 0.5, 0, 0.5], ["O", "4h", 0, 0.2949, 0.5], ["O", "4i", 0, 0, 0.2845]], "relaxed_in": "r²SCAN", "starting_structure": "a calculated one from the Alexandria database"}, "ground_state": {"method": "r²SCAN", "program": "dft", "energy_above_hull_meV_per_atom": 0, "band_gap_eV": 1.25, "band_gap_with_spin_orbit_eV": 0.82, "magnetic_order": "none"}, "run_times": {"this_property": ["HSE06 single point with band energies (7 atoms, 135 k-points, bands at 8 k-points): 4.1 min on 16 vCPUs (AMD EPYC).", "HSE06 single point (7 atoms, 32 k-points): 10 s on 16 vCPUs (AMD EPYC).", "HSE06+SOC single point (7 atoms, 32 k-points): 70 s on 16 vCPUs (AMD EPYC).", "Together these used 87 vCPU-minutes."]}}